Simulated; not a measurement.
{"formula": "Cs3TlMn2Cl8", "space_group": "P-3m1", "property": "electric field gradients and quadrupole couplings", "method": {"name": "r²SCAN+U+rVV10 (U = 1.7 eV on Mn)", "program": "dft", "known_error": "In our tests on 74 crystals, none a known magnet or with a U, 83 quadrupole couplings lay typically 10% from the measured ones, but small ones can be far off, and in four salts with nearly degenerate d orbitals Fe's Mössbauer splittings were mostly 1.6 to 3 times too large."}, "notes": ["The gradients are for atoms at rest. Vzz is the tensor's principal value of largest size. A coupling is the size of eQVzz/h, for the isotope's tabulated quadrupole moment Q (Stone, IAEA, INDC(NDS)-0833, 2021). A site's number counts its element's sites in the structure's order.", "Spin–orbit coupling is left out, which can move the gradients at and beside Tl. In our tests it moved some heavy elements' by next to nothing, and Bi's in Bi₂Se₃ by over half.", "We haven't compared a gradient at Tl with measurement, so the known error doesn't cover it.", "The gradients are those of the magnetic state, whose order, uneven filling of the orbitals or slight distortion can give a site a gradient or an asymmetry that the structure's symmetry forbids. Where it makes a site's atoms differ, the largest is given. An NQR line leaves out the hyperfine field of that order, which would split it.", "The remaining notes are on the crystal's structure and ground state.", "In our tests on five chlorides and bromides, the gap in r²SCAN with a U was up to 1.5 eV too narrow.", "With spin–orbit coupling a gap in r²SCAN+U+rVV10 is usually too narrow, so it needn't be nearer the real one than the gap without.", "r²SCAN+U+rVV10 can choose the wrong magnetic order, or give one to a crystal that really has none."], "structure": {"cell": {"a": 7.476, "c": 9.855}, "sites": [["Cs", "1a", 0, 0, 0], ["Cs", "2d", "1/3", "2/3", 0.385], ["Tl", "1b", 0, 0, 0.5], ["Mn", "2d", "1/3", "2/3", 0.8179], ["Cl", "2d", "1/3", "2/3", 0.0516], ["Cl", "6i", 0.1706, 0.8294, 0.7077]], "relaxed_in": "r²SCAN+U+rVV10 (U = 1.7 eV on Mn)", "starting_structure": "a calculated one from the Alexandria database"}, "values": {"sites": {"Cs1": {"Vzz_1e21_V_per_m2": -6.15, "asymmetry": 0.0, "isotope": "133Cs", "quadrupole_coupling_size_MHz": 0.51, "highest_NQR_line_MHz": 0.109}, "Cs2": {"Vzz_1e21_V_per_m2": -5.35, "asymmetry": 0.0, "isotope": "133Cs", "quadrupole_coupling_size_MHz": 0.444, "highest_NQR_line_MHz": 0.095}, "Tl": {"Vzz_1e21_V_per_m2": -7.46, "asymmetry": 0.0}, "Mn": {"Vzz_1e21_V_per_m2": -3.74, "asymmetry": 0.0, "isotope": "55Mn", "quadrupole_coupling_size_MHz": 29.8, "highest_NQR_line_MHz": 8.95}, "Cl1": {"Vzz_1e21_V_per_m2": 6.97, "asymmetry": 0.0, "Vzz_axis": "along c (towards a neighbouring Mn)", "isotope": "35Cl", "quadrupole_coupling_size_MHz": 13.8, "highest_NQR_line_MHz": 6.88}, "Cl2": {"Vzz_1e21_V_per_m2": 6.49, "asymmetry": 0.05, "Vzz_axis": "towards a neighbouring Mn", "isotope": "35Cl", "quadrupole_coupling_size_MHz": 12.8, "highest_NQR_line_MHz": 6.42}}}, "ground_state": {"method": "r²SCAN+U+rVV10", "program": "dft", "energy_above_hull_meV_per_atom": 81, "magnetic_order": "antiferromagnetic"}, "notes_on_the_results": {"notes": ["By Löwdin's projections, Cl1's p orbital along the axis of Vzz holds 1.78 electrons, and the two across it 1.92 each on average; Cl2's p orbital along the axis of Vzz holds 1.78 electrons, and the two across it 1.88 each on average. These counts move charge from anions to cations, so they compare only between sites with like neighbours, and to about 0.03 electron. In our tests an imbalance of under 0.2 electron followed the gradient poorly."]}, "run_times": {"this_property": ["r²SCAN+U+rVV10 single point with electric field gradients (14 atoms, 100 k-points, spin-polarised): 40 s on 16 vCPUs (Intel Xeon).", "r²SCAN+U+rVV10 single point (14 atoms, 100 k-points, spin-polarised): 38 s on 16 vCPUs (Intel Xeon).", "Together these used 21 vCPU-minutes."]}}